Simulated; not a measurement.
{"formula": "MgCdTe2", "space_group": "Cm", "property": "Seebeck coefficient against doping and temperature", "of": {"carriers": "holes"}, "method": {"name": "Boltzmann equation at a constant relaxation time, on r²SCAN's bands with spin–orbit coupling and without rVV10", "program": "The DFT code and BoltzTraP2 26.3.1"}, "notes": ["BoltzTraP2 interpolated the bands from 275 k-points that symmetry leaves distinct, and misses further points near the edges by about 1 meV.", "Each mass is that of one parabolic band with as many holes and the same conductivity or Seebeck coefficient.", "The values without an axis are for grains of all orientations side by side. In so low a symmetry the axes are the conductivity's principal ones, which are found anew at each doping and temperature.", "While one sign of carrier conducts, the coefficient depends on how the relaxation time changes with energy, and not on its length. The second set of values has scattering in proportion to the density of states, which in doped crystals missed measurements by more, nearly always falling short, and sometimes had the wrong sign.", "The highest power factor is sought among the dopings of 10¹⁷ to 10²¹ per cm³ that give the coefficient the carriers' own sign, and leave the Fermi level within 0.5 eV of the gap.", "Doping only moves the Fermi level in the static crystal's bands, which is crude at 10²¹ per cm³. Phonon drag and polarons are left out, and whether the crystal can be so doped or so heated isn't calculated.", "The remaining notes are on the crystal's structure and ground state.", "The gap in r²SCAN+rVV10 is typically 20 to 30% too narrow, by our tests.", "With spin–orbit coupling a gap in r²SCAN+rVV10 is usually too narrow, so it needn't be nearer the real one than the gap without."], "caution": "Some of these results are doubtful; see the notes after them.", "structure": {"cell": {"a": 15.197, "b": 4.586, "c": 7.92, "beta": 100.07}, "sites": [["Mg", "2a", 0, 0, 0], ["Mg", "2a", 0.2507, 0, 0.7508], ["Cd", "2a", 0.5011, 0, 0.5003], ["Cd", "2a", 0.7504, 0, 0.2471], ["Te", "2a", 0.065, 0, 0.6922], ["Te", "2a", 0.3123, 0, 0.4398], ["Te", "2a", 0.5613, 0, 0.1826], ["Te", "2a", 0.814, 0, 0.9322]], "relaxed_in": "r²SCAN+rVV10", "starting_structure": "a calculated one from the Alexandria database"}, "values": {"net_doping_per_cm3": [1e+18, 1e+19, 1e+20, 1e+21], "seebeck_coefficient_microvolt_per_K": {"300 K": [508, 313, 139, 39], "600 K": [607, 410, 220, 76], "900 K": [664, 466, 273, 108]}, "seebeck_coefficient_with_scattering_by_density_of_states_microvolt_per_K": {"300 K": [428, 241, 93, 11], "600 K": [538, 342, 160, 30], "900 K": [596, 399, 208, 53]}, "seebeck_coefficient_by_axis_microvolt_per_K": {"best conducting": {"300 K": [498, 304, 137, 43], "600 K": [605, 408, 221, 85], "900 K": [669, 471, 278, 119]}, "second": {"300 K": [510, 314, 138, 39], "600 K": [604, 406, 216, 77], "900 K": [667, 469, 276, 110]}, "third": {"300 K": [520, 324, 143, 35], "600 K": [612, 414, 223, 62], "900 K": [656, 458, 263, 92]}}, "conductivity_over_relaxation_time_1e18_per_ohm_m_s": {"300 K": [0.038, 0.38, 3.6, 29], "600 K": [0.035, 0.35, 3.4, 28], "900 K": [0.032, 0.32, 3.1, 26]}, "conductivity_over_relaxation_time_by_axis_1e18_per_ohm_m_s": {"best conducting": {"300 K": [0.044, 0.43, 4.0, 32], "600 K": [0.039, 0.39, 3.7, 32], "900 K": [0.035, 0.35, 3.5, 30]}, "second": {"300 K": [0.036, 0.36, 3.5, 28], "600 K": [0.033, 0.33, 3.2, 27], "900 K": [0.03, 0.3, 3.0, 25]}, "third": {"300 K": [0.033, 0.33, 3.4, 27], "600 K": [0.032, 0.32, 3.2, 25], "900 K": [0.03, 0.3, 2.9, 22]}}, "fermi_level_below_the_valence_band_top_eV": {"300 K": [-0.08, -0.02, 0.07, 0.27], "600 K": [-0.23, -0.11, 0.03, 0.26], "900 K": [-0.4, -0.22, -0.03, 0.24]}, "conductivity_mass_in_electron_masses": {"300 K": [0.75, 0.75, 0.78, 0.96], "600 K": [0.81, 0.81, 0.83, 1.0], "900 K": [0.89, 0.89, 0.91, 1.1]}, "seebeck_mass_in_electron_masses": {"300 K": [1.1, 1.1, 1.2, 1.3], "600 K": [1.2, 1.2, 1.2, 1.3], "900 K": [1.3, 1.3, 1.3, 1.3]}, "highest_power_factor_over_relaxation_time_1e10_W_per_m_K2_s": {"300 K": 7.1, "600 K": 19, "900 K": 33}, "doping_at_that_power_factor_per_cm3": {"300 K": 1e+20, "600 K": 3e+20, "900 K": 5e+20}, "seebeck_coefficient_at_that_power_factor_microvolt_per_K": {"300 K": 130, "600 K": 136, "900 K": 149}, "gap_of_these_bands_eV": 1.85}, "ground_state": {"method": "r²SCAN+rVV10", "program": "dft", "energy_above_hull_meV_per_atom": 2, "magnetic_order": "none"}, "notes_on_the_results": {"notes": ["The bands have a gap of 1.85 eV, against a gap of 2.09 eV without spin–orbit coupling.", "Within 0.3 eV of their top, the valence bands have maxima at Γ (one valley) and at Γ (one valley, 0.02 eV lower)."], "on_the_method": {"known_error": "In our only tests with gaps over 1 eV in r²SCAN, on three oxides and TiCoSb, whose gaps reach 2.2 eV, it fell short of all 14 measured coefficients, typically by a third."}}, "run_times": {"this_property": ["r²SCAN single point, 2 runs (8 atoms): 9 s (36 k-points) and 25 s (128 k-points) on 4 vCPUs.", "r²SCAN single point with band energies (8 atoms, 36 k-points, bands at 100 k-points): 13 s on 16 vCPUs (AMD EPYC).", "r²SCAN single point with band energies, 3 runs (8 atoms, 36 k-points): from 8 s (bands at 10 k-points) to 10 s (bands at 15 k-points) on 4 vCPUs (AMD EPYC), summing to 27 s.", "r²SCAN+SOC single point with band energies, 4 runs (8 atoms, 36 k-points): from 22 s (bands at 33 k-points) to 67 s (bands at 124 k-points) on 16 vCPUs (AMD EPYC), summing to 3.0 min.", "BoltzTraP2, band interpolation and Boltzmann transport (8 atoms, 18 bands, 275 irreducible k-points): 18 s on 4 vCPUs (AMD EPYC).", "BoltzTraP2, band interpolation and search for valleys (8 atoms, 18 bands, 275 irreducible k-points): 10 s on 4 vCPUs (AMD EPYC).", "Together these used 57 vCPU-minutes."]}}